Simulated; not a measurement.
{"film": "TiSi2", "face": "C54-TiSi₂(131)", "precursor": "Ti(CH3CH(CH3)O)4", "co_reactants": ["Si2Cl6", "H2"], "about": "A calculated cycle of thermal atomic layer deposition (ALD), in growth on one face of the film itself, so it says nothing of nucleation on another material. Its values are calculated, and use a measurement only where they say so. The precursor and the process may never have been tried, and volatility wasn't calculated. * marks an adsorbed species, (g) a gas and (s) a solid. Formulas show which atoms are joined, and no multiple bonds.", "caveat": "In rev-vdW-DF2's tests of this slab with Cl, CO and an adatom, a finer k-mesh than the energies' moved an energy of adsorption by up to 0.01 eV (0.8%), a wider cell (where the site was the same) by 0.008 eV (0.5%), and more held layers by 0.01 eV (0.7%), where the percentages are of those energies' mean size. By rev-vdW-DF2's static energies this ending would take up more Si even at the film's Si-poor limit, so a lone fragment here binds to a face that would probably be partly covered. The film is taken to be this form of the crystal, though it may grow in another, or be amorphous.", "series": ["Thermal ALD on C54-TiSi₂(131) with Si2Cl6 and then H2, in which the metal's precursor changes", "Thermal ALD on C54-TiSi₂(131) from Ti(CH3CH(CH3)O)4, in which the co-reactant changes", "Thermal ALD from Ti(CH3CH(CH3)O)4 and Si2Cl6 and then H2, in which the film or its face changes"], "conditions": "Ti(CH3CH(CH3)O)4 at 10 Pa for 2 s, then Si2Cl6 at 100 Pa for 10 s, then H2 at 100 Pa for 10 s, each followed by 5 s in vacuum.", "method": {"slab": "The slab was cut from the crystal at rev-vdW-DF2's lattice (a = 4.805, b = 8.267, c = 8.541 Å), and is 7.5 Å thick, with its lowest 50% of atoms held and Si and Ti outermost. In rev-vdW-DF2 its surface energy is 10% above that of the lowest face that was tried, (111), at chemical potentials midway between those of the film's equilibria with its two neighbouring solids.", "dft": "Plane-wave PAW DFT in our DFT code. Each adsorbed fragment and each step was calculated alone on a slab about 11 to 14 Å wide. Learned potentials proposed poses and paths, and rev-vdW-DF2 gave the structures and the adsorbates' harmonic vibrations. r²SCAN+rVV10, optB88-vdW and RPBE are single points on those. optB88-vdW is close kin to rev-vdW-DF2, so their agreement shows little. RPBE has no dispersion, and can leave a molecule unbound on those structures, which acts as a false barrier to its landing, so its kinetics means little for bulky precursors.", "network": "The steps were listed by rule: the loss of each ligand, the scissions of small fragments, chosen transfers of H and of ligands, and the ways to volatile products. A step outside that list may be faster. A metal complex or silane that any of our cycles doses is taken only in the pose in which it lands, even where a step makes it on the face. Some have a form that is lower by 0.2 to about 2 eV, so such a step can be far too slow. A larger ligand breaks down only by the one or two routes that a rough search with the learned potential PET-MAD found easiest, and takes H in one order. That choice matters: for one Ru precursor, adding other cycles' carbon fragments cut the growth 7 to 600 times, and the precursor's own deposition thousands of times.", "rates": "Harmonic transition-state theory, on the adsorbates' own modes less a saddle's lowest, with those under 50 cm⁻¹ raised to that, and ideal gases with their full entropy. There's no tunnelling, and equivalent paths count once. Diffusion and a molecule's landing in its adsorbed state are assumed to have no barrier. An atom joins or leaves a solid, with no barrier, as a bare adatom. On a flat face a lone one usually lies well above the solid, so the last ligand may leave more easily at a real step or island. A metal atom can also do so with one of the face's O, as at a kink, and in a further run with one halogen. Either can give etching, which may or may not be real. Where DFT's layers of a compound film's own elements, or of Al or Zn, gather into islands, atoms also pass straight between those and the solids, which can speed etching as well as growth, though a step's values are a lone adatom's. Other atoms first have to leave theirs.", "simulation": "Our own mean-field rate equations, with 15 sites a nm² and nothing fitted to measurements, ran from the clean face for up to 100 cycles. Residues can go on building up for thousands, so even a growth that isn't marked as still changing may later fall, or stop. By-products never return, one with a metal, Si or B but no C or H leaves no faster than its vapour pressure in that functional allows (where it isn't also a reactant, and the calculated solids and 100 Pa of O2 can make it up; RPBE's is often many powers of ten above the others', and can give false etching), and the face keeps its structure. In a cycle, residues stay on top and block the face, and a solid that their chemical potentials favour is only noted. The precursor was also run by itself, on the steps that all its cycles on this face share, and once more with its metal's carbides, nitrides, oxides and phosphides free to grow and one atomic layer of the film within reach. Any carbon of its own can also become graphite, with no barrier, in a third such run, and in no other. In those three its own O, and its N except on a nitride, are crowded as its other fragments are. No other solid has a surface of its own, so the model can miss the growth of an oxide that ends a real window. The cycles ended sooner only where they repeated exactly, or were very slow to integrate. Any others are marked as still changing if their deposit varied by over 5% plus 0.005 atoms a nm² in the last 30, unless they swing. A swing's mean can depend on the time steps. The metal and each calculated compound of the film's two elements can grow, with no barrier to nucleation or to mixing, though a bare metal atom reaches a compound only through its pure solid, and one atomic layer of the earlier film can react in each cycle, or in the whole of a reactant's run by itself. Many windows rest on that depth. Si or B that nothing takes up stays adsorbed, so its dose limits itself by assumption. Bare foreign adatoms that are under 1e-20 a site name no solid, unless the face also holds islands of them, or bare carbon chains.", "crowding": "A fragment's binding weakens as in DFT's layers of it, or of one with the same two or more atoms other than H, and steeply beyond the densest, which a small cell can make too sharp for a large ligand. Any other, and NH3, is raised by the layer's spreading pressure times its van der Waals footprint, and if it's volatile by at most its binding. Any attraction in DFT's layers is left out, unless single atoms gather into islands. A gas with a calculated vapour pressure counts as volatile above 1e-4 Pa, a sharp switch that can itself start or stop the growth. Only this cycle's own layers lend their curves, so another cycle on this face may crowd the same fragment differently. A molecule that may lie on top of the layer takes almost no room, so one that evaporates slowly can pile up past a layer. A metal complex's saddle is raised as its reactants are, and any other by the mean of its two sides. There are no hydrogen bonds between unlike species, so NH3 and H2O are hindered too much. In 5678 of our rev-vdW-DF2 calculations of a fragment or a saddle in a layer of another, made after this rule was chosen, the mean rise was 0.52 eV, and 0.80 eV by this rule, whose mean error was 0.50 eV (77% of the rises' mean size). 40% of those layers were of O, CO, Cl or F, and 75% on pure metals. A full layer can jam, since a step's products need their whole size in it, which can give a false lack of growth. Growth can be very sensitive to those sizes: making one residue 7% smaller cut one cycle's a hundredfold, and giving fragments that differ only in H their own sizes, in place of one, moved some onsets by over 200 K, in several functionals alike. The model also assumes that H crowds only H, that bare metal atoms crowd only each other, that a co-reactant's own O, N, halogen, Si, B, Al or Zn species crowd only each other (but for O beside a halide or oxide precursor), and that all the rest crowd each other. In DFT's layers those groups do crowd each other. The assumption stands in for a real layer's defects and for reactions on top of it, so the groups' amounts can add up to more than a real face holds. One further run has a single group. Where a layer was calculated in two cells, and its lone fragment binds more strongly in the wider one than in the narrower, that gain is left out, as is any smaller repulsion."}, "checks_against_measurements": ["This model missed our pass mark against published processes (70% of each outcome right, and temperatures within 50 K, better than guessing their median and 75% in order). So did an earlier version, whose cases guided its changes. It ran at its own doses, on flat faces, and is fitted to no case, but wasn't built blind to any. Growth counted, self-limited or not, at any temperature that the paper tried, unless one foreign solid stayed favoured. The figures are rev-vdW-DF2's. Its new cases are too few for a pass. Of 6 processes that grew the metal, it grew it in 3, but all of those are just old cases with one more dose. In 6 that grew an oxide or a nitride, it grew no metal, but nothing else either. For 7 precursors, its temperatures of decomposition were a mean 219 K from the published ones (42% of the absolute temperature; +162 K with its sign), or 120 K (23%; +40 K) if their carbon can become graphite, against 85 K for guessing their median. Many of the published ones are only upper bounds, and one is disputed. On the old cases, which are no test of the changes, it grew the metal in 19 of the 24 that did (RPBE in 4, and rev-vdW-DF2 in 2 if every adsorbate crowds every other), and wrongly in 3 of the 11 that didn't. It was off by 78 K (16%; +58 K) in 18 lowest reported temperatures of growth, against 47 K for guessing, and by 267 K (50%; +255 K) in 8 of decomposition, or 126 K (24%; +37 K) with graphite, against 86 K. Temperatures outside 50 to 650 °C count as those ends, and without graphite 9 of the 15 precursors didn't decompose below 650 °C. Most of the processes that grew the metal burn the ligands of Ru, Rh or Ir, and none confirms the model's growth from a chloride, or of a silicide or an aluminide.", "The model also missed our pass mark on published processes for Co, Cu, Ni, Pt, W and four nitrides, with no silicide or aluminide among them. They were listed beforehand, but the model was then changed after runs on closely related cycles, and a few weren't calculated. In rev-vdW-DF2 it grew the metal in 13 of 15 that did (7 if every adsorbate crowds every other, and 4 in RPBE), though two of those were only a Cu precursor's own decomposition. The count stayed at 13 until more of nitrogen's steps were added, which made it 14, but that came after these results had been seen, so the gain is no test. It grew the metal in just 2 of 12 more that had been set aside as poorer tests. It grew a conducting nitride in 2 of 10 that did, and only from 450 °C. Of 28 that gave an oxide, another nitride or nothing, it wrongly grew the conductor in 11 (4 with that crowding), and nothing in 14. With O₂ or O₃ as the only co-reactant, all 12 processes of Co, Cu, Ni and W really gave oxides, but it gave the metal in 7. It was off by a mean 122 K (23% of the absolute temperature; +89 K with its sign) in 11 lowest reported temperatures of growth, most of all on the nitrides, against 79 K for guessing their median. In 11 temperatures of decomposition, many only bounds and none on Cu or Ni, it was off by 264 K (51%; +264 K), or 135 K (26%; +84 K) with graphite, against 66 K. Those figures count as 650 °C the 2 that didn't grow below that, and the 7 that didn't decompose (1 with graphite).", "Against the tabulated enthalpies of 26 whole reactions of 12 precursors (halides, carbonyls and RuO₄), for each molecule of precursor, the mean absolute error was 1.57 eV (47% of the mean size) in rev-vdW-DF2, 1.59 (47%) in r²SCAN+rVV10, 1.94 (57%) in optB88-vdW and 1.76 (52%) in RPBE. Every one was too far uphill in every method, so the methods' spread doesn't show this error. VASP repeated three of them in all but RPBE, and was a further 0.05 to 0.36 eV uphill (2% to 13% of the error). In rev-vdW-DF2, 93 differences between them of over 0.3 eV (5.1 on average) were 15% off, and 95% had the right sign. So rev-vdW-DF2 missed our pass mark (0.5 eV and 15%). For 3 that burn two precursors' ligands, the mean absolute error was 5.53 eV (8.9% of the mean size) in rev-vdW-DF2, 4.46 (7.1%) in r²SCAN+rVV10, 5.67 (9.1%) in optB88-vdW and 4.88 (7.8%) in RPBE. So rev-vdW-DF2 missed our pass mark (the same).", "Against 15 barriers of small molecules on Ru, Rh, Ir and NiAl, derived from measurements (three are those of functionals that match molecular beams, one of them RPBE), the mean absolute error was 0.41 eV (46% of the mean size) in rev-vdW-DF2, 0.50 (55%) in r²SCAN+rVV10, 0.35 (39%) in optB88-vdW and 0.16 (18%) in RPBE. On average rev-vdW-DF2 put the 7 from the gas 0.56 eV (77%) too low, the 5 splittings on the surface 0.29 eV (31%) too low and the 3 recombinations 0.28 eV (22%) too high. In rev-vdW-DF2, 29 differences between them of over 0.2 eV (0.87 on average) were 58% off, and 86% had the right sign. So rev-vdW-DF2 missed our pass mark (0.2 eV and 25%, with differences under 50% off and 85% right in sign). RPBE met it. Trends between faces are barely tested. No measured case had a halogen, a precursor or a large ligand, or was on Mo or a silicide.", "Against 9 binding energies of H, O and small molecules on Ru, Rh and Ir, derived from measurements, the mean absolute error was 0.33 eV (29% of the mean size) in rev-vdW-DF2, 0.49 (43%) in r²SCAN+rVV10, 0.33 (29%) in optB88-vdW and 0.29 (25%) in RPBE. In rev-vdW-DF2, all of them were too strong. RPBE's error is mostly that of NH₃ and two alkanes, which it binds too weakly or not at all. In rev-vdW-DF2, 7 differences between them of over 0.2 eV (0.61 on average) were 25% off, and 100% had the right sign. So rev-vdW-DF2 missed our pass mark (0.2 eV and 25%, with differences under 50% off and 85% right in sign). Trends between faces are barely tested. No measured case had a halogen, a precursor or a large ligand, or was on Mo or a compound."], "this_network": {"fragments": 90, "steps": {"with a saddle": 125, "with no saddle on their lowest proposed path": 5, "with an estimated top": 2, "dropped, since a fragment of theirs falls apart by itself": 2, "left out for want of a value": 2}, "layers": 17, "left_out": ["SiCl2SiCl3* → SiCl3* + SiCl2*", "SiCl* + H* → HCl* + Si*"]}, "how_steps_are_given": "Each functional's list is the reaction energy and the barrier (electronic, in eV), and log10 of the rate constant per second at 200, 300 and 400 °C. All are for the bare face, and count from reactants that lie apart, so crowding changes them. A rate is the constant times each reactant's coverage, and a landing's is for one site at its dose's pressure. The bonds and the prefactor are rev-vdW-DF2's, and the prefactor goes with the electronic barrier at 300 °C. The lists of fastest steps rank only scissions, chosen transfers and desorption, and not additions or most other reverse steps, which may be faster.", "cycle": {"simulation": "rev-vdW-DF2's at 500 °C", "outcome": "self-limited growth, off the film's composition, with solid TiO favoured", "its last cycle's balance for each Ti atom, to two figures, without traces but with side reactions, which an endless supply of gas can make huge": "Ti(CH3CH(CH3)O)4(g) → 0.99 Ti(s) + 0.23 CH3C(CH3)O(g) + 0.047 CH3CCH(g) + 0.082 C2H4(g) + 3.1 C2H2(g) + 3.2 CO(g) + 6.3 H2(g) + 1.5 CH4(g) + 0.56 H2O(g)", "route": "One closed route along that cycle's net flows, for one unit of Ti. Others run beside it, so its net reaction needn't be the balance. On balance this route takes up no Si2Cl6 and H2.", "net": {"reaction": "Ti(CH3CH(CH3)O)4(g) → Ti(s) + 4 C2H2(g) + 4 CO(g) + 10 H2(g)", "electronic energy, and free energy at 200, 300 and 400 °C with each gas at 1 bar, in eV": {"rev-vdW-DF2": [24.78, 10.69, 8.33, 5.95], "r²SCAN+rVV10": [26.84, 12.75, 10.38, 8.0], "optB88-vdW": [24.45, 10.35, 7.99, 5.61], "RPBE": [22.26, 8.16, 5.8, 3.42]}, "agreement": "The functionals agree on the sign at 300 °C, where they differ by up to 4.58 eV, or 56% of its mean size.", "by_other_methods": {"about": "Enthalpy at 298 K, partly from measurement. The gases and the solid's free atoms are in each method, in Gaussians, with rev-vdW-DF2's vibrations. The atoms condense by their elements' measured enthalpies of sublimation (CRC Handbook, 2000), and a compound forms from its elements in rev-vdW-DF2. It has no spin–orbit coupling, whose lowering of a heavy atom would put deposition further downhill. No rate or simulation uses it. Against the tabulated enthalpies of 12 reductions of gaseous halides and oxides by H₂, the mean absolute error was 0.46 eV (20% of the mean size) in ωB97M-V, 0.55 (23%) in ωB97M(2) and 0.35 (15%) in CCSD(T). So ωB97M-V missed our pass mark (0.5 eV and 15%). On the 26 reactions by which the slabs' methods were checked, the mean absolute error was 0.72 eV (21% of the mean size) in ωB97M-V, 0.85 (25%) in ωB97M(2) and 0.32 (9.4%) in CCSD(T). On the 3 that burn ligands, the mean absolute error was 1.68 eV (2.7% of the mean size) in ωB97M-V, 1.68 (2.7%) in ωB97M(2) and 0.32 (2.1%) in CCSD(T) (on the 1 that gave a value). No scored case had Rh or Ir.", "enthalpy_at_25_°C_eV": {"ωB97M-V": 20.74, "ωB97M(2)": 20.88}}}, "doses": [{"dose": "Ti(CH3CH(CH3)O)4", "sum": "Ti(CH3CH(CH3)O)4(g) → Ti(s) + 4 CO(g) + 14 H2(g) + 4 C2*", "steps": [{"step": "Ti(CH3CH(CH3)O)4(g) → Ti(CH3CH(CH3)O)4*", "rev-vdW-DF2": [-3.74, 0.0, 3.7, 3.6, 3.6], "r²SCAN+rVV10": [-4.0, 0.0, 3.7, 3.6, 3.6], "optB88-vdW": [-4.01, 0.0, 3.7, 3.6, 3.6], "RPBE": [-1.05, 0.0, 3.7, 3.6, 2.7]}, {"step": "Ti(CH3CH(CH3)O)4* → Ti(CH3CH(CH3)O)3* + CH3CH(CH3)O*", "rev-vdW-DF2": [-1.42, 0.15, 11.1, 11.4, 11.6], "r²SCAN+rVV10": [-1.41, 0.21, 10.5, 10.9, 11.2], "optB88-vdW": [-1.36, 0.17, 11.0, 11.3, 11.5], "RPBE": [-1.82, 0.02, 12.5, 12.5, 12.6], "bonds_at_the_saddle": "Ti–O 2.78 Å", "log10_prefactor": 12.8}, {"step": "Ti(CH3CH(CH3)O)3* → Ti(CH3CH(CH3)O)2* + CH3CH(CH3)O*", "rev-vdW-DF2": [0.25, 1.35, -1.8, 0.7, 2.5], "r²SCAN+rVV10": [0.28, 1.45, -2.8, -0.1, 1.8], "optB88-vdW": [0.28, 1.35, -1.8, 0.7, 2.5], "RPBE": [0.24, 1.44, -2.7, -0.1, 1.8], "bonds_at_the_saddle": "Ti–O 2.70 Å", "log10_prefactor": 12.6}, {"step": "Ti(CH3CH(CH3)O)2* → Ti(CH3CH(CH2)O)(CH3CH(CH3)O)* + H*", "rev-vdW-DF2": [0.29, 0.83, 4.9, 6.1, 7.0], "r²SCAN+rVV10": [0.32, 0.86, 4.5, 5.9, 6.8], "optB88-vdW": [0.33, 0.9, 4.1, 5.5, 6.5], "RPBE": [0.54, 0.93, 3.8, 5.3, 6.3], "bonds_at_the_saddle": "C–H 1.63 Å", "log10_prefactor": 13.4}, {"step": "Ti(CH3CH(CH2)O)(CH3CH(CH3)O)* → Ti(CH3CH(CH3)O)* + CH3CH(CH2)O*", "rev-vdW-DF2": [0.86, 1.61, -4.2, -1.2, 0.9], "r²SCAN+rVV10": [0.93, 1.76, -5.8, -2.5, -0.2], "optB88-vdW": [0.93, 1.58, -3.9, -1.0, 1.1], "RPBE": [0.84, 1.64, -4.6, -1.5, 0.6], "bonds_at_the_saddle": "Ti–O 3.86 Å", "log10_prefactor": 12.9}, {"step": "Ti(CH3CH(CH3)O)* → Ti(CH3CH(CH2)O)* + H*", "times": "3", "rev-vdW-DF2": [0.36, 0.6, 7.5, 8.4, 9.0], "r²SCAN+rVV10": [0.29, 0.62, 7.3, 8.2, 8.9], "optB88-vdW": [0.35, 0.64, 7.1, 8.0, 8.7], "RPBE": [0.68, 6.6, 7.6, 8.3], "bonds_at_the_saddle": "C–H 1.49 Å", "log10_prefactor": 13.6}, {"step": "Ti(CH3CH(CH2)O)* → Ti* + CH3CH(CH2)O*", "times": "3", "rev-vdW-DF2": [0.4, 0.87, 2.7, 4.3, 5.5], "r²SCAN+rVV10": [0.52, 1.06, 0.7, 2.7, 4.1], "optB88-vdW": [0.49, 0.89, 2.5, 4.2, 5.4], "RPBE": [0.67, 0.99, 1.5, 3.3, 4.6], "bonds_at_the_saddle": "Ti–O 3.06 Å", "log10_prefactor": 12.0}, {"step": "Ti* + CH3CH(CH3)O* → Ti(CH3CH(CH3)O)*", "times": "2", "rev-vdW-DF2": [-0.6, 0.09, 11.9, 12.0, 12.2], "r²SCAN+rVV10": [-0.67, 0.08, 12.0, 12.1, 12.2], "optB88-vdW": [-0.58, 0.08, 12.0, 12.1, 12.2], "RPBE": [-0.51, 0.07, 12.1, 12.2, 12.3], "bonds_at_the_saddle": "Ti–O 3.16 Å", "log10_prefactor": 12.8}, {"step": "CH3CH(CH2)O* → CH3CH(CH)O* + H*", "times": "4", "rev-vdW-DF2": [0.4, 0.92, 4.6, 6.1, 7.1], "r²SCAN+rVV10": [0.45, 0.99, 3.8, 5.4, 6.6], "optB88-vdW": [0.4, 0.96, 4.2, 5.7, 6.8], "RPBE": [0.51, 1.04, 3.3, 5.0, 6.2], "bonds_at_the_saddle": "C–H 1.76 Å", "log10_prefactor": 14.1}, {"step": "CH3CH(CH)O* → CH3CHCH* + O*", "times": "4", "rev-vdW-DF2": [-1.42, 0.68, 6.3, 7.6, 8.4], "r²SCAN+rVV10": [-1.52, 0.78, 5.2, 6.6, 7.7], "optB88-vdW": [-1.42, 0.64, 6.8, 7.9, 8.8], "RPBE": [-1.13, 0.69, 6.2, 7.4, 8.3], "bonds_at_the_saddle": "C–O 2.07 Å", "log10_prefactor": 13.5}, {"step": "CH3CHCH* → CH2CHCH* + H*", "times": "4", "rev-vdW-DF2": [0.1, 0.32, 10.4, 10.9, 11.2], "r²SCAN+rVV10": [0.14, 0.33, 10.3, 10.8, 11.1], "optB88-vdW": [0.08, 0.34, 10.2, 10.7, 11.0], "RPBE": [0.13, 0.37, 10.0, 10.5, 10.9], "bonds_at_the_saddle": "C–H 1.67 Å", "log10_prefactor": 13.7}, {"step": "CH2CHCH* → CHCHCH* + H*", "times": "4", "rev-vdW-DF2": [0.11, 0.68, 6.5, 7.5, 8.3], "r²SCAN+rVV10": [0.13, 0.68, 6.4, 7.5, 8.2], "optB88-vdW": [0.14, 0.75, 5.7, 6.9, 7.7], "RPBE": [0.28, 0.84, 4.7, 6.1, 7.0], "bonds_at_the_saddle": "C–H 1.44 Å", "log10_prefactor": 13.5}, {"step": "CHCHCH* → C2H2* + CH*", "times": "4", "rev-vdW-DF2": [0.02, 1.26, 0.6, 2.9, 4.5], "r²SCAN+rVV10": [-0.16, 1.32, 0.0, 2.3, 4.0], "optB88-vdW": [-0.07, 1.28, 0.5, 2.7, 4.3], "RPBE": [-0.02, 1.25, 0.8, 3.0, 4.5], "bonds_at_the_saddle": "C–C 1.92 Å", "log10_prefactor": 13.9}, {"step": "C2H2* → CHC* + H*", "times": "4", "rev-vdW-DF2": [0.58, 1.34, 1.3, 3.4, 5.0], "r²SCAN+rVV10": [0.66, 1.48, -0.3, 2.1, 3.9], "optB88-vdW": [0.64, 1.41, 0.5, 2.8, 4.5], "RPBE": [0.77, 1.52, -0.7, 1.8, 3.6], "bonds_at_the_saddle": "C–H 1.78 Å", "log10_prefactor": 15.2}, {"step": "CHC* → C2* + H*", "times": "4", "rev-vdW-DF2": [0.15, 0.93, 4.2, 5.8, 6.9], "r²SCAN+rVV10": [0.16, 0.99, 3.6, 5.3, 6.5], "optB88-vdW": [0.17, 0.98, 3.7, 5.3, 6.5], "RPBE": [0.21, 1.0, 3.5, 5.2, 6.4], "bonds_at_the_saddle": "C–H 1.62 Å", "log10_prefactor": 14.0}, {"step": "CH* → C* + H*", "times": "4", "rev-vdW-DF2": [0.74, 1.53, -1.9, 0.7, 2.6], "r²SCAN+rVV10": [0.84, 1.72, -4.0, -1.0, 1.1], "optB88-vdW": [0.7, 1.61, -2.8, 0.0, 2.0], "RPBE": [0.85, 1.56, -2.3, 0.4, 2.3], "bonds_at_the_saddle": "C–H 1.71 Å", "log10_prefactor": 14.2}, {"step": "C* + O* → CO*", "times": "4", "rev-vdW-DF2": [1.03, 2.01, -8.2, -4.5, -1.9], "r²SCAN+rVV10": [1.25, 2.32, -11.5, -7.2, -4.2], "optB88-vdW": [1.2, 2.08, -9.0, -5.1, -2.4], "RPBE": [0.83, 1.96, -7.7, -4.1, -1.5], "bonds_at_the_saddle": "C–O 1.93 Å", "log10_prefactor": 13.2}, {"step": "CO* → CO(g)", "times": "4", "rev-vdW-DF2": [1.86, 1.86, -2.7, 0.7, 3.0], "r²SCAN+rVV10": [1.93, 1.93, -3.4, 0.0, 2.5], "optB88-vdW": [1.81, 1.81, -2.1, 1.1, 3.4], "RPBE": [1.23, 1.23, 4.0, 6.2, 7.7], "log10_prefactor": 17.0}, {"step": "2 H* → H2*", "times": "14", "rev-vdW-DF2": [0.09, 0.53, 7.7, 8.7, 9.4], "r²SCAN+rVV10": [0.08, 0.51, 8.0, 8.9, 9.5], "optB88-vdW": [0.07, 0.58, 7.2, 8.2, 9.0], "RPBE": [0.02, 0.5, 8.0, 8.9, 9.6], "bonds_at_the_saddle": "H–H 1.12 Å", "log10_prefactor": 13.3}, {"step": "H2* → H2(g)", "times": "14", "rev-vdW-DF2": [10.4, 10.9, 11.3], "r²SCAN+rVV10": [0.43, 0.43, 9.9, 10.5, 11.0], "optB88-vdW": [0.38, 0.38, 10.4, 11.0, 11.3], "RPBE": [0.17, 0.17, 12.7, 12.8, 12.9], "log10_prefactor": 14.3}, {"step": "Ti* → Ti(s)", "reaction_energy_eV": {"rev-vdW-DF2": -0.28, "r²SCAN+rVV10": -0.21, "optB88-vdW": -0.27, "RPBE": -0.27}}]}, {"dose": "H2", "sum": "4 H2(g) + 4 C2* → 4 C2H2(g)", "steps": [{"step": "H2(g) → H2*", "times": "4", "rev-vdW-DF2": [0.0, 5.8, 5.7, 5.7], "r²SCAN+rVV10": [-0.43, 0.0, 5.8, 5.7, 5.7], "optB88-vdW": [-0.38, 0.0, 5.8, 5.7, 5.7], "RPBE": [-0.17, 0.0, 5.8, 5.7, 5.7]}, {"step": "H2* → 2 H*", "times": "4", "rev-vdW-DF2": [-0.09, 0.43, 8.0, 8.7, 9.1], "r²SCAN+rVV10": [-0.08, 0.42, 8.2, 8.8, 9.2], "optB88-vdW": [-0.07, 0.51, 7.2, 8.0, 8.5], "RPBE": [-0.02, 0.48, 7.6, 8.3, 8.8], "bonds_at_the_saddle": "H–H 1.12 Å", "log10_prefactor": 12.5}, {"step": "C2* + H* → CHC*", "times": "4", "rev-vdW-DF2": [-0.15, 0.78, 5.1, 6.6, 7.6], "r²SCAN+rVV10": [-0.16, 0.83, 4.6, 6.1, 7.2], "optB88-vdW": [-0.17, 0.81, 4.7, 6.2, 7.3], "RPBE": [-0.21, 0.79, 5.0, 6.5, 7.5], "bonds_at_the_saddle": "C–H 1.62 Å", "log10_prefactor": 13.4}, {"step": "CHC* + H* → C2H2*", "times": "4", "rev-vdW-DF2": [-0.58, 0.75, 5.3, 6.7, 7.7], "r²SCAN+rVV10": [-0.66, 0.82, 4.6, 6.1, 7.2], "optB88-vdW": [-0.64, 0.77, 5.2, 6.6, 7.6], "RPBE": [-0.77, 0.75, 5.4, 6.8, 7.7], "bonds_at_the_saddle": "C–H 1.78 Å", "log10_prefactor": 13.3}, {"step": "C2H2* → C2H2(g)", "times": "4", "rev-vdW-DF2": [2.89, 2.89, -12.8, -7.6, -3.9], "r²SCAN+rVV10": [3.11, 3.11, -15.1, -9.5, -5.5], "optB88-vdW": [2.84, 2.84, -12.3, -7.2, -3.6], "RPBE": [2.25, 2.25, -6.0, -1.9, 0.9], "log10_prefactor": 17.8}]}]}, "competing_reactions": {"fastest_steps_of_each_reactant_and_ligand": {"Ti(CH3CH(CH3)O)4*": [{"step": "Ti(CH3CH(CH3)O)4* → Ti(CH3CH(CH3)O)3* + CH3CH(CH3)O*", "values": "as above"}, {"step": "Ti(CH3CH(CH3)O)4* → Ti(CH3CH(CH3)O)3(CH3C(CH3)O)* + H*", "rev-vdW-DF2": [0.19, 1.24, 1.1, 3.1, 4.6], "r²SCAN+rVV10": [0.24, 1.29, 0.6, 2.8, 4.2], "optB88-vdW": [0.26, 1.32, 0.3, 2.5, 4.0], "RPBE": [0.86, 1.54, -2.1, 0.5, 2.3], "bonds_at_the_saddle": "C–H 1.80 Å", "log10_prefactor": 14.1}, {"step": "Ti(CH3CH(CH3)O)4* → Ti(CH3CH(CH2)O)(CH3CH(CH3)O)3* + H*", "rev-vdW-DF2": [0.16, 1.36, -0.8, 1.5, 3.1], "r²SCAN+rVV10": [0.14, 1.42, -1.4, 1.0, 2.6], "optB88-vdW": [0.27, 1.48, -2.0, 0.4, 2.2], "RPBE": [0.59, 1.8, -5.5, -2.4, -0.2], "bonds_at_the_saddle": "C–H 1.66 Å", "log10_prefactor": 13.4}, {"step": "Ti(CH3CH(CH3)O)4* → Ti(CH3CH(CH3)O)4(g)", "rev-vdW-DF2": [3.74, 3.74, -17.5, -10.8, -6.0], "r²SCAN+rVV10": [4.0, 4.0, -20.4, -13.1, -8.0], "optB88-vdW": [4.01, 4.01, -20.4, -13.1, -8.0], "RPBE": [1.05, 1.05, 11.0, 12.8, 13.1], "log10_prefactor": 22.1}], "Si2Cl6*": [{"step": "Si2Cl6* → SiCl2SiCl3* + Cl*", "rev-vdW-DF2": [-2.63, 0.12, 11.2, 11.4, 11.6], "r²SCAN+rVV10": [-2.55, 0.19, 10.5, 10.8, 11.0], "optB88-vdW": [-2.6, 0.12, 11.2, 11.4, 11.6], "RPBE": [-2.32, 0.27, 9.6, 10.1, 10.5], "bonds_at_the_saddle": "Si–Cl 2.07 Å", "log10_prefactor": 12.5}, {"step": "Si2Cl6* → 2 SiCl3*", "note": "Its top isn't a converged saddle, but is held where a learned potential's was.", "rev-vdW-DF2": [-3.04, 8.8, 9.5, 10.0], "r²SCAN+rVV10": [-2.84, 0.52, 7.4, 8.3, 9.0], "optB88-vdW": [-2.87, 0.44, 8.2, 9.0, 9.6], "RPBE": [-2.45, 0.77, 4.7, 6.1, 7.1], "log10_prefactor": 12.9}, {"step": "Si2Cl6* → Si2Cl6(g)", "rev-vdW-DF2": [1.16, 1.16, 5.4, 7.4, 8.7], "r²SCAN+rVV10": [1.21, 1.21, 4.9, 6.9, 8.3], "optB88-vdW": [1.3, 1.3, 4.0, 6.2, 7.7], "RPBE": [-0.22, 0.0, 13.0, 13.1, 13.1], "log10_prefactor": 17.6}], "H2*": [{"step": "H2* → H2(g)", "values": "as above"}, {"step": "H2* → 2 H*", "values": "as above"}], "CH3CH(CH3)O*": [{"step": "CH3CH(CH3)O* → CH3CHCH3* + O*", "rev-vdW-DF2": [-0.91, 1.04, 3.0, 4.7, 6.0], "r²SCAN+rVV10": [-1.08, 0.93, 4.1, 5.6, 6.7], "optB88-vdW": [-0.9, 1.03, 3.0, 4.8, 6.0], "RPBE": [-0.53, 1.34, -0.2, 2.1, 3.7], "bonds_at_the_saddle": "C–O 2.18 Å", "log10_prefactor": 13.9}, {"step": "CH3CH(CH3)O* → CH3C(CH3)O* + H*", "rev-vdW-DF2": [0.44, 1.1, 2.9, 4.7, 5.9], "r²SCAN+rVV10": [0.49, 1.12, 2.7, 4.5, 5.8], "optB88-vdW": [0.48, 1.14, 2.5, 4.3, 5.6], "RPBE": [0.81, 1.25, 1.3, 3.4, 4.8], "bonds_at_the_saddle": "C–H 1.90 Å", "log10_prefactor": 14.3}, {"step": "CH3CH(CH3)O* → CH3CH(CH2)O* + H*", "rev-vdW-DF2": [0.16, 1.33, -0.4, 1.7, 3.2], "r²SCAN+rVV10": [0.14, 1.4, -1.2, 1.1, 2.7], "optB88-vdW": [0.26, 1.37, -0.8, 1.4, 2.9], "RPBE": [0.55, 1.69, -4.2, -1.4, 0.5], "bonds_at_the_saddle": "C–H 1.72 Å", "log10_prefactor": 13.4}]}, "the_precursor_alone": {"about": "One dose and purge of the precursor on the clean face at 400 °C, in rev-vdW-DF2's simulation.", "gases_given_off_less_taken_up_per_nm2": {"H2(g)": 16, "CH3C(CH3)O(g)": 4.0, "Ti(CH3CH(CH3)O)4(g)": -2.1, "CH3CHCH2(g)": 0.49, "C2H2(g)": 0.045}, "left_on_each_nm2": {"C2*": 5.7, "O*": 4.3, "Si*": 2.9}, "one_of_its_routes": "TiSi2(s) + Ti(CH3CH(CH3)O)4(g) → 2 TiSi(s) + 2 CH3C(CH3)O(g) + 8 H2(g) + 3 C2* + 2 O*", "steps": [{"step": "Ti(CH3CH(CH3)O)4(g) → Ti(CH3CH(CH3)O)4*", "values": "as above"}, {"step": "Ti(CH3CH(CH3)O)4* → Ti(CH3CH(CH3)O)3* + CH3CH(CH3)O*", "values": "as above"}, {"step": "Ti(CH3CH(CH3)O)3* → Ti(CH3CH(CH3)O)2* + CH3CH(CH3)O*", "values": "as above"}, {"step": "Ti(CH3CH(CH3)O)2* → Ti(CH3CH(CH2)O)(CH3CH(CH3)O)* + H*", "values": "as above"}, {"step": "Ti(CH3CH(CH2)O)(CH3CH(CH3)O)* → Ti(CH3CH(CH3)O)* + CH3CH(CH2)O*", "values": "as above"}, {"step": "Ti(CH3CH(CH3)O)* → Ti(CH3CH(CH2)O)* + H*", "values": "as above"}, {"step": "Ti(CH3CH(CH2)O)* → Ti* + CH3CH(CH2)O*", "values": "as above"}, {"step": "CH3CH(CH2)O* → CH3CH(CH)O* + H*", "times": "2", "values": "as above"}, {"step": "CH3CH(CH3)O* → CH3C(CH3)O* + H*", "times": "2", "values": "as above"}, {"step": "CH3CH(CH)O* → CH3CHCH* + O*", "times": "2", "values": "as above"}, {"step": "CH3C(CH3)O* → CH3C(CH3)O(g)", "times": "2", "rev-vdW-DF2": [2.02, 2.02, -2.3, 1.3, 3.8], "r²SCAN+rVV10": [2.11, 2.11, -3.2, 0.6, 3.2], "optB88-vdW": [2.1, 2.1, -3.1, 0.6, 3.2], "RPBE": [0.98, 0.98, 8.8, 10.5, 11.6], "log10_prefactor": 19.1}, {"step": "CH3CHCH* → CH2CHCH* + H*", "times": "2", "values": "as above"}, {"step": "CH2CHCH* → CHCHCH* + H*", "times": "2", "values": "as above"}, {"step": "CHCHCH* → C2H2* + CH*", "times": "2", "values": "as above"}, {"step": "2 CH* → C2H2*", "rev-vdW-DF2": [0.04, 1.18, 0.7, 2.9, 4.4], "r²SCAN+rVV10": [0.25, 1.38, -1.4, 1.1, 2.9], "optB88-vdW": [0.15, 1.29, -0.4, 2.0, 3.6], "RPBE": [-0.13, 1.12, 1.4, 3.4, 4.9], "bonds_at_the_saddle": "C–C 2.20 Å", "log10_prefactor": 13.3}, {"step": "C2H2* → CHC* + H*", "times": "3", "values": "as above"}, {"step": "CHC* → C2* + H*", "times": "3", "values": "as above"}, {"step": "2 H* → H2*", "times": "8", "values": "as above"}, {"step": "H2* → H2(g)", "times": "8", "values": "as above"}, {"step": "Ti* → Ti(s)", "values": "as above"}, {"step": "TiSi2(s) → TiSi(s) + Si*", "times": "2", "reaction_energy_eV": {"rev-vdW-DF2": -0.51, "r²SCAN+rVV10": -0.6, "optB88-vdW": -0.61, "RPBE": -0.53}}, {"step": "1/2 Ti(s) + Si* → 1/2 TiSi2(s)", "times": "2", "reaction_energy_eV": {"rev-vdW-DF2": -0.21, "r²SCAN+rVV10": -0.22, "optB88-vdW": -0.13, "RPBE": -0.18}}]}, "by_thermodynamics": {"about": "Each reactant's most favourable overall reaction by itself or with the film, whatever its rate, among the calculated solids and this network's gases, by rev-vdW-DF2's free energy at 300 °C.", "Ti(CH3CH(CH3)O)4": {"reaction": "13/3 TiSi2(s) + Ti(CH3CH(CH3)O)4(g) → 2 SiO2(s) + 20/3 SiC(s) + 16/3 TiC(s) + 14 H2(g)", "electronic energy, and free energy at 200, 300 and 400 °C with each gas at 1 bar, in eV": {"rev-vdW-DF2": [-6.44, -15.76, -17.06, -18.38], "r²SCAN+rVV10": [-7.43, -16.75, -18.05, -19.36], "optB88-vdW": [-8.14, -17.47, -18.76, -20.08], "RPBE": [-1.7, -11.02, -12.32, -13.64]}, "agreement": "The functionals agree on the sign at 300 °C, where they differ by up to 6.44 eV, or 39% of its mean size."}, "Si2Cl6": {"reaction": "3/2 TiSi2(s) + Si2Cl6(g) → 5 Si(s) + 3/2 TiCl4(g)", "electronic energy, and free energy at 200, 300 and 400 °C with each gas at 1 bar, in eV": {"rev-vdW-DF2": [-0.51, -0.89, -0.96, -1.03], "r²SCAN+rVV10": [-0.49, -0.87, -0.95, -1.02], "optB88-vdW": [-1.12, -1.5, -1.57, -1.64], "RPBE": [-0.65, -1.03, -1.1, -1.17]}, "agreement": "The functionals agree on the sign at 300 °C, where they differ by up to 0.62 eV, or 54% of its mean size."}, "H2": "none"}, "decomposition_in_the_gas": {"method": "Single points in Gaussian bases in our DFT code, on PBE0-D3(BJ) structures, for the single steps that a search with the learned potential OrbMol-v2 found likeliest. Saddles have transition-state theory's rates, and bonds that break without one a ceiling, from rejoining at every collision. The rates are for 10 Pa of the vapour in 100 Pa of N2, and are forward ones alone, so less is lost where the products rejoin. Surfaces, chains and routes of several steps aren't counted, and can be far faster. Against 5 measured rates of silanes' and aluminium alkyls' eliminations at high pressure, the rates were off by a mean factor of 18.1 in ωB97M-V, 19.8 in PBE0-D3(BJ) and 86.0 in r²SCAN-D4. As free-energy barriers, in ωB97M-V, 8 differences between them of over 0.2 eV (0.68 on average) were 29% off, and 100% had the right sign. So ωB97M-V missed our pass mark (tenfold, with differences under 50% off and 85% right in sign). No transition metal's rate was checked, nor the slowing at low pressure. These rates aren't in the simulation.", "Ti(CH3CH(CH3)O)4": {"fastest_at_400_°C": "Ti(CH3CH(CH3)O)4 → TiH(CH3CH(CH3)O)3 + CH3C(CH3)O", "log10 of the calculated channels' forward rate per second at 200, 300 and 400 °C": {"ωB97M-V": [-7.2, -3.5, -0.9], "PBE0-D3(BJ)": [-8.4, -4.5, -1.8], "r²SCAN-D4": [-7.6, -3.8, -1.2], "ωB97M(2)": [-7.8, -4.0, -1.3]}}, "Si2Cl6": {"fastest_at_400_°C": "Si2Cl6 → SiCl4 + SiCl2", "log10 of the calculated channels' forward rate per second at 200, 300 and 400 °C": {"ωB97M-V": [-7.2, -3.5, -1.0], "PBE0-D3(BJ)": [-7.7, -3.9, -1.3], "r²SCAN-D4": [-7.7, -4.0, -1.3], "ωB97M(2)": [-8.3, -4.4, -1.7], "CCSD(T)": [-8.8, -4.8, -2.1]}}, "H2": {"fastest_at_400_°C": "H2 → 2 H", "log10 of a ceiling on the calculated channels' forward rate per second at 200, 300 and 400 °C": {"ωB97M-V": [-39.8, -31.6, -25.8], "PBE0-D3(BJ)": [-38.0, -30.1, -24.5], "r²SCAN-D4": [-39.4, -31.3, -25.6], "ωB97M(2)": [-39.8, -31.6, -25.8], "CCSD(T)": [-40.2, -31.9, -26.1]}}}}, "simulated_growth": {"about": "Simulated every 25 °C. Growth is the metal's atoms a nm² in the last cycle, and counts from 0.15. It's unlimited, as in chemical vapour deposition, if it's over 30 or if a dose of the precursor by itself still deposits over a quarter as much after 200 to 1,900 s of it, on the shared steps, which lack any traps or routes that this cycle's add. That deposit may then still be changing, by tenfold or more. What one reactant deposits otherwise is named at about that share, and etching is a net loss of the metal. Such rates assume an endless supply of gas. Self-limited growth needn't be saturated, since the cycle may clear the residues that stop a reactant by itself. A window is where growth is self-limited, the metal's share of the deposit is within 9 at.% of the film's, the precursor doesn't go on depositing with its residues, and no foreign solid is named. One is named only if it's favoured at the end of every dose (in unlimited growth, of the precursor's), among the elements and the incomplete set of compounds, nearly all binary, that were calculated. The face also has to hold over one atom a nm² of each of its foreign elements, even if only in whole ligands, so a solid may be favoured within a window too. Of several, the one that gains most for each of its atoms is named, though another may be more stable. All four functionals put every checked deposition from a halide, a carbonyl or RuO4 too far uphill, by about half of its enthalpy's mean size, so a lack of growth, or etching, may be false even where they agree.", "doubt": "Any metal from the precursor by itself grows at this compound face's rates, though it would soon cover the face, so such growth may be false. The precursor's carbon has no sink in the model's main runs, so any that stays shuts the face, and limits the growth by assumption. A lack of deposition by the precursor alone, or a window's upper end, is therefore no sign that it's stable. In the other limit, if its carbon can also become graphite with no barrier, which may be too easy, the precursor alone first goes on depositing at 300 °C in rev-vdW-DF2. Only bare C atoms and chains become graphite, so any other fragments can jam the face, and delay that by over 100 K. Near or below the simulated amounts of O*, DFT's layers rebuild the face or react, so their saturation is unsure, and a real face may go on reacting.", "rev-vdW-DF2": {"°C": [100, 150, 200, 250, 300, 350, 400], "Ti in a cycle": [0, 0, 0, 0.016, 0, 0.0069, 0], "Si in a cycle": [0, 0, 0.0064, 0, 0, 0.0089, 0], "Ti from the precursor alone, with no sink for its carbon": [0, 0, 0, 0.013, 0, 0, 0], "Ti from the precursor alone, if its residues can form solids, and its carbon graphite, with no barrier": [0, 0, 0, 0.02, 0.19, 0.025, 12], "still_changing_in_the_last_cycle": "250, 375 and 475 °C", "earlier_cycles_that_did_grow_where_the_last_doesn't,_if_ten_or_more": {"250 °C": 35, "275 °C": 21, "300 °C": 15, "325 °C": 11, "400 °C": 11}, "C left in broken ligands by its first dose": [4.1, 4.2, 0.45, 4.7, 11, 11], "at_400_°C_where_the_cycles_give_no_growth": {"left_on_each_nm2": {"O*": 16, "SiCl2SiCl3*": 2.2}, "most_limiting_step": "None was confirmed. Making OH* + H* → H2O* ten times faster both ways raises the growth a few cycles later from 0.0022 to 0.019, the most of 36 tried that pile up no residue, but that gain fades. Over the last 20 of 200 more cycles the mean growth is 0.0011 with that haste, and 0.0022 without. No other step was followed so long."}}, "r²SCAN+rVV10": {"°C": [100, 150, 200, 250, 300, 350, 400], "Ti in a cycle": [0, 0, 0, 0.017, 0, 0, 0.0065], "Si in a cycle": [0, 0.0058, 0, 0.0091, 0, 0, 0], "Ti from the precursor alone, with no sink for its carbon": [0, 0, 0, 0, 0.016, 0, 0], "Ti from the precursor alone, if its residues can form solids, and its carbon graphite, with no barrier": [0, 0, 0, 0, 0.026, 0.14, 0.03], "still_changing_in_the_last_cycle": "275 to 300 and 525 °C", "earlier_cycles_that_did_grow_where_the_last_doesn't,_if_ten_or_more": {"300 °C": 46, "325 °C": 20, "350 °C": 15}, "C left in broken ligands by its first dose": [4.2, 4.1, 3.5, 1.5, 5.8, 7.4, 11], "at_400_°C_where_the_cycles_give_no_growth": {"left_on_each_nm2": {"O*": 16, "SiCl2SiCl3*": 2.1, "TiCl2*": 0.15}, "most_limiting_step": "None was confirmed. Making Cl* + H* → HCl(g) ten times faster both ways raises the growth a few cycles later from 0.0059 to 0.012, the most of 33 tried that pile up no residue, but that gain fades. Over the last 20 of 200 more cycles the mean growth is 0.0015 with that haste, and 0.0015 without. No other step was followed so long."}}, "optB88-vdW": {"°C": [100, 150, 200, 250, 300, 350, 400], "Ti in a cycle": [0, 0, 0, 0.0087, 0, 0, 0], "Si in a cycle": [0, 0, 0, 0, 0, 0, 0], "Ti from the precursor alone, with no sink for its carbon": [0, 0, 0, 0.02, 0, 0, 0], "Ti from the precursor alone, if its residues can form solids, and its carbon graphite, with no barrier": [0, 0, 0, 0.035, 0.65, 3.4, 21], "still_changing_in_the_last_cycle": "225 °C", "earlier_cycles_that_did_grow_where_the_last_doesn't,_if_ten_or_more": {"250 °C": 44, "275 °C": 18, "300 °C": 14}, "C left in broken ligands by its first dose": [4.2, 4.2, 0.44, 4.6, 9.1, 11, 12], "at_400_°C_where_the_cycles_give_no_growth": {"left_on_each_nm2": {"O*": 16, "SiCl2SiCl3*": 2.0, "TiCl2*": 0.23}, "most_limiting_step": "None was confirmed. Making Cl* + H* → HCl(g) ten times faster both ways raises the growth a few cycles later from 0.0043 to 0.0077, the most of 7 tried that pile up no residue, but that gain fades. Over the last 20 of 200 more cycles the mean growth is 9.8e-05 with that haste, and 9.8e-05 without. No other step was followed so long."}}, "RPBE": {"°C": [100, 150, 200, 250, 300, 350, 400], "Ti in a cycle": [0, 0, 0.082, 0, 0, 0, 0], "Si in a cycle": [0, 0, 0.013, 0, 0, 0, 0], "Ti from the precursor alone, with no sink for its carbon": [0, 0, 0.017, 0, 0, 0, 0], "the same if its residues can form solids": [0, 0, 0.017, 0.0052, 0.45, 3.7], "Ti from the precursor alone, if its residues can form solids, and its carbon graphite, with no barrier": [0, 0, 0.017, 0.46, 2.9, 13, 45], "still_changing_in_the_last_cycle": "200 and 525 °C", "earlier_cycles_that_did_grow_where_the_last_doesn't,_if_ten_or_more": {"225 °C": 25}, "C left in broken ligands by its first dose": [0, 0, 0.019, 0.037, 0.13, 1.0, 1.6], "at_400_°C_where_the_cycles_give_no_growth": {"left_on_each_nm2": {"O*": 2.8, "SiCl2SiCl3*": 0.51, "Si*": 0.054}, "most_limiting_step": "OH* + H* → H2O*, in the dose and purge of H2. Its barrier on the bare face is 1.07 eV. Made ten times faster both ways, it raises the growth a few cycles later from 0.0011 to 0.0019, the most of 30 tried that pile up no residue. Over the last 20 of 200 more cycles the mean growth is 0.0012 with that haste, and 0.00052 without."}}, "rev-vdW-DF2, if every adsorbate crowds every other": {"50 to 75 °C": "no growth of TiSi2, with solid SiO2 favoured", "100 °C": "no growth of TiSi2, with solid SiC favoured", "125 to 250 °C": "no growth of TiSi2, with solid TiC favoured", "275 to 475 °C": "no growth of TiSi2, with solid TiO favoured", "500 to 575 °C": "unlimited growth, off the film's composition, with solid TiC favoured", "600 to 650 °C": "no growth of TiSi2"}, "rev-vdW-DF2, if a metal atom can join or leave the film with one halogen, as at a kink": {"50 °C": "no growth of TiSi2, with solid SiO2 favoured", "75 to 100 °C": "no growth of TiSi2, with solid TiC favoured", "125 to 150 °C": "no growth of TiSi2, with solid SiO2 favoured", "175 to 200 °C": "no growth of TiSi2, with solid SiC favoured", "225 to 250 °C": "no growth of TiSi2, with solid TiC favoured", "275 to 300 °C": "no growth of TiSi2, with solid TiO favoured", "325 to 400 °C": "no growth of TiSi2, with solid Ti4O7 favoured", "425 to 450 °C": "no growth of TiSi2, with solid Ti2O3 favoured", "475 °C": "no growth of TiSi2, with solid TiO favoured", "500 to 525 °C": "self-limited growth, off the film's composition, with solid TiO favoured", "550 to 650 °C": "self-limited growth, off the film's composition, with solid TiC favoured"}}, "one_simulated_cycle": {"about": "Cycle 100 of rev-vdW-DF2's simulation at 500 °C, on each nm². Only the largest amounts are given.", "doses": [{"dose": "Ti(CH3CH(CH3)O)4", "gases_given_off_less_taken_up": {"H2(g)": 2.7, "Ti(CH3CH(CH3)O)4(g)": -0.21, "CO(g)": 0.19, "CH3C(CH3)O(g)": 0.048, "C2H2(g)": 0.02}, "left_after_its_purge": {"O*": 14, "Ti*": 2.5, "SiCl2SiCl3*": 2.2, "C2*": 1.1}, "change_in_solids": {"Ti(s)": 0.21}}, {"dose": "Si2Cl6", "gases_given_off_less_taken_up": {"CO(g)": 0.41}, "left_after_its_purge": {"O*": 13, "Ti*": 2.5, "SiCl2SiCl3*": 2.2, "C2*": 0.86}, "change_in_solids": {}}, {"dose": "H2", "gases_given_off_less_taken_up": {"H2(g)": -1.4, "C2H2(g)": 0.63, "CH4(g)": 0.31, "H2O(g)": 0.12, "CO(g)": 0.074, "C2H4(g)": 0.017, "CH3CCH(g)": 0.0097}, "left_after_its_purge": {"O*": 13, "Ti*": 2.5, "SiCl2SiCl3*": 2.2}, "change_in_solids": {}}]}, "simulated_window_up_to_400_°C": {"rev-vdW-DF2": "none", "r²SCAN+rVV10": "none", "optB88-vdW": "none", "RPBE": "none", "agreement": "No functional has one.", "rev-vdW-DF2, if every adsorbate crowds every other": "none", "rev-vdW-DF2, if the steps whose tops weren't found have no barrier": "none", "rev-vdW-DF2, if a metal atom can join or leave the film with one halogen, as at a kink": "none"}}